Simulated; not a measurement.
{"formula": "Tl4Y3InS8", "space_group": "R-3m", "property": "Bader charges", "method": {"name": "r²SCAN+rVV10, with Bader's analysis of the density", "program": "our DFT code", "known_error": "In our tests on over 100 crystals, our DFT code's and VASP's mean charges of an element differed by 0.01 e in the median, and by about 0.3 e at most, in perchlorates, where our DFT code's match a calculation with all the electrons."}, "notes": ["Sites are numbered by element in the order of the structure's list, and are given only where an element's atoms differ by 0.05 e or more.", "A Bader charge is not an oxidation state: in a salt it's usually smaller, and in an alloy it also counts how the atoms share the space.", "Our own script averages the atoms' charges, and gives any maximum of the density on a bond between two like atoms of a non-metal or metalloid to those atoms.", "The values leave out spin–orbit coupling."], "caution": "The crystal's structure or ground state is in some doubt; see the notes after the results.", "values": {"mean_charges_e": {"Tl": 0.61, "Y": 2.02, "In": 1.44, "S": -1.24}, "charges_of_unlike_sites_e": {"S1": -1.31, "S2": -1.22}, "mean_basin_volumes_Å3": {"Tl": 29.1, "Y": 14.4, "In": 15.7, "S": 28.8}}, "structure": {"cell": {"a": 7.919, "c": 22.406}, "sites": [["Tl", "3a", 0, 0, 0], ["Tl", "9e", 0.5, 0, 0], ["Y", "9d", 0.5, 0, 0.5], ["In", "3b", 0, 0, 0.5], ["S", "6c", 0, 0, 0.2335], ["S", "18h", 0.163, 0.837, 0.5662]], "relaxed_in": "r²SCAN+rVV10", "starting_structure": "a calculated one from the Alexandria database"}, "ground_state": {"method": "r²SCAN+rVV10", "program": "our DFT code", "energy_above_hull_meV_per_atom": 24, "magnetic_order": "none"}, "notes_on_the_results": {"notes": ["The remaining notes are on the crystal's structure and ground state.", "In r²SCAN+rVV10, a gap as narrow as this crystal's is often half the real one, or less."]}, "run_times": {"this_property": ["Our DFT code, r²SCAN+rVV10 single point with Bader charges (16 atoms, 100 k-points): 49 s on 4 vCPUs (Intel Xeon)."]}}